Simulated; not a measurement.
{"formula": "SrMoO4", "space_group": "I4_1/a", "property": "sound speeds, the Debye temperature, and rough estimates of the thermal conductivity", "method": {"name": "Christoffel's equation for sound, starting from the crystal as relaxed in optB86b-vdW", "program": "VASP 6.6.1", "run_in": "optB86b-vdW", "by_quantity": ["Debye temperature, longitudinal speed of sound, transverse speed of sound: optB86b-vdW, from the elastic constants"], "in_general": "The elastic constants, from strained cells in the ground state's own method, give the speeds and the Debye temperature. Cahill's model gives the conductivity of a glass, and Slack's formula a rough one for the crystal, with no scattering calculated and the anharmonicity guessed from Poisson's ratio. In our test on 51 measured crystals, with r²SCAN's elastic constants, Slack's was typically off by a factor of 2.6, either way. The ground state's own program gives the stresses. Our own scripts fit the elastic constants to them, and apply the published formulas."}, "values": {"longitudinal_sound_speed_of_a_polycrystal_in_km/s": 5.03, "shear_sound_speed_of_a_polycrystal_in_km/s": 2.73, "Debye_mean_of_the_sound_speeds_in_km/s": 3.02, "highest_sound_speed_in_any_direction_in_km/s": 5.55, "lowest_sound_speed_in_any_direction_in_km/s": 2.19, "acoustic_impedance_of_a_polycrystal_in_MRayl": 23.6, "Debye_temperature_from_the_elastic_constants_in_K": 368, "least_lattice_thermal_conductivity_at_300_K_by_Cahill's_model_in_W/(m_K)": 0.88, "lattice_thermal_conductivity_at_300_K_by_Slack's_formula_in_W/(m_K)": 3.4}, "structure": {"origin_choice": 2, "cell": {"a": 5.406, "c": 11.999}, "sites": [["Sr", "4a", 0, 0.25, 0.125], ["Mo", "4b", 0, 0.25, 0.625], ["O", "16f", 0.1388, 0.0121, 0.7069]], "relaxed_in": "optB86b-vdW", "starting_structure": "a measured one from the Crystallography Open Database"}, "notes_on_the_results": {"notes": ["Sound, from the elastic constants by VASP's optB86b-vdW: in a polycrystal 5.03 km/s lengthwise and 2.73 in shear, from a bulk modulus of 72.1 GPa, a shear modulus of 34.9 GPa and a density of 4.69 g/cm³. Its acoustic impedance is 23.6 MRayl.", "The three waves' speeds in km/s are 5.14, 3.03 and 2.74 along a; 4.74, 2.74 and 2.74 along c. Over all directions they range from 2.19 to 5.55.", "Debye temperature: 368 K, from a mean speed of 3.02 km/s, which is over the single crystal's directions and weights the slowest waves most.", "Cahill's model gives 0.88 W/(m K) at 300 K for the conductivity that its lattice would have as a glass, which is roughly the least that it could have.", "Slack's formula gives 3.4 W/(m K) at 300 K, for 12 atoms in the primitive cell and a Grüneisen parameter of 1.72, which is only guessed from Poisson's ratio, 0.29. No scattering of phonons was calculated."]}, "run_times": {"this_calculation": ["The learned potential PET-OMat, finite-difference Hessian to precondition DFT's relaxation, 5 runs (12 atoms): 10 to 12 s each on 4 vCPUs (AMD EPYC), summing to 55 s.", "VASP, optB86b-vdW relaxation in a fixed cell for the elastic constants, 5 runs (12 atoms, 128 k-points): from 1.8 min (2 steps) to 11 min (4 steps) on 16 vCPUs, summing to 30 min.", "Together these used 8.2 vCPU-hours."]}}